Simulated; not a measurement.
{"formula": "SrBi2Ta2O9", "space_group": "Cmc2_1", "property": "piezoelectric response", "method": {"name": "r²SCAN+rVV10, from the Berry phases and stresses of strained cells, the Born charges and the vibrations at Γ, at 0 K, with the response to a field in r²SCAN", "program": "dft", "known_error": "In our tests of r²SCAN on three crystals like wurtzite, d₃₃ was 2 to 20% from the measured one, and a soft crystal's coefficients, or those whose electrons' and atoms' parts largely cancel, can be much further off."}, "notes": ["The coefficients are the independent ones of one domain, in Voigt's notation, with x along a and y in the plane of a and b. e is for a held strain, and d for a free crystal. Both change sign in the inverted crystal.", "The values leave out spin–orbit coupling.", "The remaining notes are on the crystal's structure and ground state.", "A crystal with this formula and space group has been made, but this one began from another, predicted structure, and needn't have the same arrangement of atoms.", "Without spin–orbit coupling, a wide gap in r²SCAN+rVV10 of an oxide of Bi is typically within about 10% of the measured edge of absorption.", "With spin–orbit coupling a gap in r²SCAN+rVV10 is usually too narrow, so it needn't be nearer the real one than the gap without."], "caution": "Some of these results are doubtful; see the notes after them.", "values": {"largest_longitudinal_e_C_per_m2": 0.88, "largest_longitudinal_d_pC_per_N": 19.2, "largest_shear_d_pC_per_N": 46.9, "size_of_hydrostatic_d_pC_per_N": 4.6, "largest_longitudinal_g_mV_m_per_N": 66.8, "largest_thickness_coupling_k2_percent": 3.2, "largest_shear_thickness_coupling_k2_percent": 16.9, "largest_clamped_film_e31f_C_per_m2": 1.25, "largest_harvesting_figure_GPa": 6.7, "e_C_per_m2": {"e15": -0.83, "e24": -0.18, "e31": -0.14, "e32": -0.25, "e33": -0.68}, "d_pC_per_N": {"d15": -46.9, "d24": -2.0, "d31": -0.9, "d32": 0.3, "d33": -4.0}, "elastic_constants_GPa": {"C11": 104, "C12": 1.2, "C13": 11.7, "C22": 177, "C23": 73.4, "C33": 173, "C44": 88.1, "C55": 17.6, "C66": 6.4}}, "structure": {"cell": {"a": 30, "b": 5.529, "c": 5.512}, "sites": [["Sr", "4a", 0, 0.2452, 0], ["Bi", "8b", 0.1978, 0.2712, 0.564], ["Ta", "8b", 0.0691, 0.2536, 0.5001], ["O", "4a", 0, 0.2089, 0.5018], ["O", "8b", 0.0556, 0.5009, 0.7503], ["O", "8b", 0.0685, -0.0011, 0.2522], ["O", "8b", 0.131, 0.324, 0.5017], ["O", "8b", 0.2154, 0.39, 0.2151]], "relaxed_in": "r²SCAN+rVV10", "starting_structure": "a calculated one from the Materials Project"}, "ground_state": {"method": "r²SCAN+rVV10", "program": "dft", "energy_above_hull_meV_per_atom": 120, "magnetic_order": "none"}, "notes_on_the_results": {"notes": ["The longitudinal e is largest in size along (x, y, z) = (0.68, 0.00, 0.73), at −0.88 C/m². Of that, +0.16 comes from the electrons with the atoms held, and −1.04 from the atoms' shifts.", "A plate's most nearly longitudinal thickness vibration has a coupling k² of up to 3.2%, with the plate's normal along (x, y, z) = (0.79, 0.00, 0.61). Along it, the static permittivity with the cell held is 30.9, and the stiffness against stretching is 87 GPa. A shear thickness vibration's k² is up to 16.9%, with the normal along a. Its motion is along (x, y, z) = (0.00, 0.00, 1.00), with an e of 0.83 C/m² in size and a stiffness at zero field of 17.6 GPa. The static permittivity along that normal is 21.5.", "In a film that its substrate holds in the plane, the transverse coefficient e₃₁,f, which is the charge on its faces for a stretch in the plane, is up to 1.25 C/m² in size, with the film's normal along (x, y, z) = (0.94, 0.00, 0.33). With that normal, e₃₁,f is +1.25 C/m² for a stretch along (x, y, z) = (−0.33, 0.00, 0.94), against +0.48 for one across that. Of the +1.25, −0.04 comes from the electrons with the atoms held, and +1.29 from the atoms' shifts. The harvesting figure e₃₁,f²/ε is up to 6.7 GPa, with the normal along (x, y, z) = (0.95, 0.00, 0.31), where e₃₁,f is 1.24 C/m² in size and the film's relative permittivity is 26.3.", "In size, the largest longitudinal d is 19.2 pC/N, along (x, y, z) = (0.80, 0.00, 0.60). The largest voltage coefficient g of a plate with electrodes on its faces, which is d over the free crystal's permittivity, both along its normal, is 66.8 mV m/N, along (x, y, z) = (0.86, 0.00, 0.52). The largest shear coefficient of any cut is 46.9 pC/N in size, with the field along a, and the shear in a plane that contains the field. The hydrostatic coefficient, which is the polarisation that an equal pressure on all sides gives, is 4.6 pC/N in size. For a field along the polar axis, in whichever sense gives the larger result, the least of the three principal strain coefficients is −0.3 pC/N. That is no further from zero than its error of 0.8 pC/N, so its sign isn't settled.", "The lowest vibration at Γ, at 5 cm⁻¹, is too near zero to tell whether the crystal would distort.", "The remaining notes are on the crystal's structure and ground state.", "The crystal's relaxation moved far from the starting structure.", "The crystal lies 120 meV per atom above another structure of this formula, a measured one (COD 1525918) in space group Cmc2_1 too but with its atoms arranged differently."]}, "run_times": {"this_property": ["r²SCAN+rVV10 finite-difference Γ-point phonons with their ground state (28 atoms, 30 k-points): 6.2 min on 16 vCPUs (AMD EPYC).", "r²SCAN DFPT permittivity and Born charges with their ground state (28 atoms, 30 k-points, further k-points of its own for the field's response): 39 s on 16 vCPUs (AMD EPYC).", "r²SCAN+rVV10 single point with Berry-phase polarisation, 7 runs (28 atoms, 5×5×5 k-mesh): 24 to 35 s each on 16 vCPUs (AMD EPYC), summing to 3.5 min.", "Together these used 2.8 vCPU-hours."]}}